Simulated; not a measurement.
{"material": "amorphous SiO₂/largely crystalline HfO₂ with an oxide layer of 75% Sr and 25% Nd", "family": "dipole layers between amorphous silica and largely crystalline hafnia", "design": {"dopant": "Nd", "codopant": "Sr", "share": 75}, "added_cations_1e14_per_cm2": {"Nd": 1.81, "Sr": 5.44}, "method": "Learned potentials made this structure. NEP89 quenched the two films, and PET-MAD relaxed them, and then, with every mass set to 25 u, melted the middle of the stack at 5000 K, held it at 3200 K for 4.5 ps, cooled it to 1400 K in 9 ps and then to 100 K, and relaxed it. r²SCAN in our DFT code at 500 eV (PAW, Γ point, dipole correction) then relaxed it for up to 12 steps, towards 0.12 eV/Å. Atoms tagged 0 stayed where the potentials put them, and those tagged 2 moved as one body. The undoped stacks' and crystalline oxides' values were calculated beforehand in our DFT code, with the same PAW files. A threshold shift is the vacuum step of a blank, which is the same stack with a layer of HfO₂, less this stack's. The learned potential is poor for open 4f shells, so it melted La in place of Nd, and only the DFT relaxation tells the two apart. There Nd is trivalent, with its 4f electrons held in the core, so their levels are left out of the gap.", "check_against_measurements": "This method missed its check: for six elements, differences between mean shifts were 0.32 V off, where 0.25 was allowed and predicting no change gives 0.44. That supports a large change's direction, and not its size. The other quantities are unchecked. No measured shift was compared for Nd. Measured with Sr alone, in other stacks: the most negative of five caps of unknown dose (Kirsch et al., Applied Physics Letters, 2008), whose shifts were 0.25 to 0.6 V in size (Sivasubramani et al., VLSI Symposium 2007).", "limits": "There is no silicon channel, gate metal or fixed charge, and the layer was put at the interface by hand. The potentials have no explicit long-range electrostatics. PET-MAD's energies favour large dipoles more than r²SCAN's do, so it probably exaggerates differences between layers. The slab's free faces can set its gap. The melt's height is fixed by an assumed volume for each oxide, which the added thickness mostly repeats.", "note": "This is one small glass. Its step scatters from glass to glass by 0.6 to 1.2 V, depending on the layer, so only the mean of many is a prediction. A state's shares are as our DFT code divides it among the atoms, and another division would give other shares.", "caution": "Some of these results are doubtful; see the notes after them.", "zero_of_the_shifts": "The blank only adds HfO₂ to HfO₂, which should shift nothing, yet its vacuum step lies 0.26 ± 0.05 V from that of the stack with no layer, for an unknown cause. So the zero of these shifts is unsure by about that much, and those from the blank were mostly more negative than the measured ones.", "threshold_shift_of_all_cells_V": {"mean": -0.955, "standard_error": 0.083, "cells": 128, "mean_from_the_stack_with_no_layer": -0.69}, "r2SCAN": {"vacuum_step_hafnia_less_silica_eV": -1.552, "slab_gap_eV": 3.591, "highest_filled_state_shares": {"O": 0.94, "Si": 0.05, "Hf": 0.0, "Nd": 0.0, "Sr": 0.01}, "lowest_empty_state_shares": {"O": 0.42, "Si": 0.0, "Hf": 0.56, "Nd": 0.02, "Sr": 0.0}, "threshold_shift_V": 0.059, "largest_force_left_eV_per_angstrom": 0.769, "dopants": {"Nd": {"effective_coordination_number": 6.04, "oxygen_bond_angstrom": 2.4, "share_of_its_oxygens_on_Si": 0.18, "share_of_its_oxygens_on_Hf": 0.82}, "Sr": {"effective_coordination_number": 5.26, "oxygen_bond_angstrom": 2.534, "share_of_its_oxygens_on_Si": 0.71, "share_of_its_oxygens_on_Hf": 0.38}}, "Si_O_Si_bridges": 41, "oxygens_on_one_Si": 14, "O_O_bonds": 0}, "HSE06_on_that_structure": {"vacuum_step_hafnia_less_silica_eV": -1.731, "slab_gap_eV": 4.625}, "structure_from_the_learned_potentials": {"cell_angstrom": [10.5, 10.5, 29.0], "elements": "O Si Si O O Si Si O O Si O O Si O O O O O Si O O O O O O O O O Si O O Si O O O Si Si O O O Si O O O Si O O Si O O Si Si Si O Si O O O O Si O O Si Si Si O Si Si O O O O Hf Hf O Hf Hf O O O Hf Hf O O O O O O O O O O Hf O O O Hf Hf Hf O O O O O O Hf O Hf O O O O O O O O O Hf Hf Hf O O O Hf O O O Hf O O Hf Hf Hf O O Hf O O Hf O O Hf O Hf O Nd O Sr Sr Nd O O O O Sr Sr O O Sr O Sr", "tags": "10001011111010010011000010101010111011110000100001011100011010100010011012111211221212221212222112122111222112121122222121111112121121222211112211111111111111111", "positions_angstrom": [[0.176, 10.366, 10.124], [2.773, 7.508, 6.009], [5.548, 6.995, 6.813], [3.584, 1.217, 7.754], [2.728, 0.514, 10.231], [3.217, 6.475, 8.519], [9.789, 5.558, 10.553], [2.2, 1.669, 14.783], [4.907, 9.973, 9.302], [1.521, 10.349, 11.095], [8.36, 2.411, 9.226], [2.497, 7.604, 7.608], [1.483, 2.498, 15.97], [8.548, 8.969, 5.851], [0.393, 4.509, 6.587], [8.666, 9.316, 15.158], [6.854, 7.806, 7.325], [10.115, 5.268, 8.95], [4.011, 0.825, 9.248], [1.732, 8.743, 11.566], [9.142, 8.653, 8.421], [6.147, 5.694, 6.051], [2.276, 0.732, 5.621], [8.913, 0.657, 7.388], [0.753, 6.144, 11.223], [10.33, 0.14, 5.243], [3.699, 0.229, 13.385], [8.212, 4.478, 7.294], [4.972, 9.733, 13.063], [4.796, 1.503, 5.471], [9.35, 4.051, 11.067], [2.027, 4.667, 6.541], [3.01, 6.942, 10.074], [6.675, 8.421, 10.864], [4.889, 2.104, 9.81], [0.05, 9.358, 8.841], [5.289, 3.704, 9.482], [1.514, 9.579, 14.635], [5.572, 0.056, 11.725], [4.234, 4.586, 10.231], [6.69, 4.342, 6.752], [7.545, 0.778, 5.127], [4.416, 7.71, 5.856], [2.776, 3.269, 6.131], [6.166, 9.823, 10.357], [5.593, 3.934, 7.894], [2.401, 5.958, 5.573], [9.656, 5.201, 7.403], [9.346, 6.672, 6.792], [7.631, 2.197, 11.875], [8.824, 0.057, 5.856], [2.137, 0.322, 13.907], [1.542, 7.419, 10.594], [0.735, 7.99, 9.364], [1.202, 10.078, 5.949], [2.55, 5.073, 8.029], [4.798, 6.534, 8.173], [8.705, 6.6, 11.031], [1.285, 0.649, 12.477], [6.364, 1.635, 5.884], [6.7, 4.031, 10.3], [6.475, 1.238, 7.467], [8.05, 3.14, 10.668], [3.366, 1.736, 6.238], [7.773, 1.135, 8.45], [0.888, 9.844, 7.539], [6.612, 4.518, 14.512], [8.456, 7.984, 7.117], [6.737, 3.186, 5.639], [1.553, 1.903, 17.495], [7.401, 0.103, 9.635], [1.851, 8.677, 5.355], [4.682, 3.801, 19.598], [4.547, 2.153, 23.447], [6.595, 7.4, 19.364], [8.136, 8.712, 19.662], [6.862, 9.95, 16.037], [2.796, 1.004, 23.871], [6.047, 8.188, 16.458], [6.236, 5.118, 16.014], [2.794, 10.07, 22.344], [6.3, 10.069, 22.342], [2.397, 10.28, 20.231], [4.547, 3.406, 21.865], [2.722, 4.515, 20.176], [6.299, 8.696, 23.812], [9.797, 8.695, 23.823], [8.058, 8.658, 21.86], [1.264, 5.477, 17.882], [2.795, 6.257, 23.872], [2.393, 7.368, 19.838], [4.547, 0.681, 22.056], [9.794, 4.815, 22.348], [8.046, 5.934, 22.052], [6.298, 1.004, 23.87], [0.152, 6.986, 15.228], [8.141, 3.44, 19.66], [4.546, 7.403, 23.444], [0.904, 5.875, 19.719], [1.039, 8.657, 21.86], [8.049, 3.408, 21.863], [9.8, 4.711, 20.216], [6.392, 4.625, 20.266], [3.858, 1.937, 19.606], [1.046, 0.684, 22.055], [2.794, 4.817, 22.35], [4.546, 5.931, 22.057], [1.035, 8.964, 19.587], [6.533, 10.024, 20.218], [6.298, 3.445, 23.818], [0.493, 9.278, 17.665], [8.049, 0.684, 22.052], [2.065, 3.986, 15.82], [7.81, 1.347, 16.225], [1.046, 3.406, 21.868], [2.793, 8.696, 23.812], [6.297, 6.256, 23.87], [8.049, 2.151, 23.445], [6.297, 4.818, 22.347], [3.13, 5.148, 17.07], [4.548, 8.656, 21.86], [4.575, 5.965, 18.585], [6.407, 2.278, 19.129], [5.145, 0.504, 19.057], [6.18, 2.911, 14.815], [9.826, 9.951, 20.207], [7.93, 3.84, 17.705], [8.048, 7.403, 23.443], [4.572, 3.61, 17.567], [9.792, 3.443, 23.822], [6.505, 6.6, 17.367], [9.773, 8.208, 16.376], [1.043, 7.404, 23.444], [10.084, 7.417, 19.628], [9.794, 6.252, 23.872], [9.797, 10.065, 22.345], [9.797, 1.0, 23.873], [1.044, 5.932, 22.056], [4.484, 7.614, 19.804], [8.491, 6.842, 17.15], [9.598, 2.126, 19.394], [6.378, 2.754, 16.877], [2.797, 3.446, 23.823], [1.046, 2.15, 23.45], [5.758, 4.954, 13.238], [9.713, 0.929, 17.48], [5.525, 0.751, 17.118], [5.201, 2.546, 12.47], [9.814, 4.896, 16.166], [1.553, 2.074, 19.858], [4.374, 9.156, 18.744], [6.148, 10.038, 14.161], [10.376, 2.48, 15.678], [4.539, 8.22, 12.898], [2.386, 7.446, 14.17], [8.398, 8.291, 12.566], [8.218, 4.508, 14.371], [8.127, 9.552, 17.856], [8.672, 2.139, 13.992], [3.528, 6.523, 15.934], [5.446, 6.389, 11.328]]}, "structure_after_r2SCAN": {"cell_angstrom": [10.5, 10.5, 29.0], "elements": "O Si Si O O Si Si O O Si O O Si O O O O O Si O O O O O O O O O Si O O Si O O O Si Si O O O Si O O O Si O O Si O O Si Si Si O Si O O O O Si O O Si Si Si O Si Si O O O O Hf Hf O Hf Hf O O O Hf Hf O O O O O O O O O O Hf O O O Hf Hf Hf O O O O O O Hf O Hf O O O O O O O O O Hf Hf Hf O O O Hf O O O Hf O O Hf Hf Hf O O Hf O O Hf O O Hf O Hf O Nd O Sr Sr Nd O O O O Sr Sr O O Sr O Sr", "tags": "10001011111010010011000010101010111011110000100001011100011010100010011012111211221212221212222112122111222112121122222121111112121121222211112211111111111111111", "positions_angstrom": [[0.236, 10.373, 10.112], [2.773, 7.508, 6.009], [5.548, 6.995, 6.813], [3.584, 1.217, 7.754], [2.789, 0.462, 10.197], [3.217, 6.475, 8.519], [9.773, 5.515, 10.547], [2.784, 1.588, 14.583], [4.966, 9.942, 9.25], [1.584, 10.318, 11.055], [8.444, 2.414, 9.154], [2.497, 7.604, 7.608], [2.096, 2.547, 15.723], [8.548, 8.969, 5.851], [0.393, 4.509, 6.587], [8.91, 9.215, 14.756], [6.854, 7.806, 7.325], [10.115, 5.268, 8.95], [4.06, 0.784, 9.22], [1.816, 8.722, 11.538], [9.142, 8.653, 8.421], [6.147, 5.694, 6.051], [2.276, 0.732, 5.621], [8.913, 0.657, 7.388], [0.69, 6.161, 11.224], [10.33, 0.14, 5.243], [3.645, -0.49, 13.384], [8.212, 4.478, 7.294], [5.23, 9.624, 13.065], [4.796, 1.503, 5.471], [9.456, 3.964, 11.041], [2.027, 4.667, 6.541], [2.985, 6.882, 10.079], [6.784, 8.411, 10.708], [4.94, 2.046, 9.8], [0.05, 9.358, 8.841], [5.313, 3.629, 9.472], [1.348, 9.726, 14.673], [5.569, 0.017, 11.695], [4.295, 4.531, 10.243], [6.69, 4.342, 6.752], [7.545, 0.778, 5.127], [4.416, 7.71, 5.856], [2.776, 3.269, 6.131], [6.217, 9.809, 10.325], [5.593, 3.934, 7.894], [2.401, 5.958, 5.573], [9.656, 5.201, 7.403], [9.346, 6.672, 6.792], [7.772, 2.14, 11.822], [8.824, 0.057, 5.856], [2.252, 0.244, 13.847], [1.52, 7.396, 10.584], [0.734, 7.988, 9.358], [1.202, 10.078, 5.949], [2.55, 5.073, 8.029], [4.798, 6.534, 8.173], [8.562, 6.431, 10.968], [1.428, 0.654, 12.443], [6.364, 1.635, 5.884], [6.755, 3.933, 10.259], [6.475, 1.238, 7.467], [8.142, 3.09, 10.608], [3.366, 1.736, 6.238], [7.773, 1.135, 8.45], [0.888, 9.844, 7.539], [7.159, 4.657, 14.264], [8.456, 7.984, 7.117], [6.737, 3.186, 5.639], [2.116, 1.939, 17.237], [7.418, 0.168, 9.66], [1.851, 8.677, 5.355], [5.302, 4.0, 19.256], [5.192, 2.332, 23.083], [7.246, 7.572, 19.081], [8.83, 8.848, 19.298], [7.352, 10.053, 15.837], [3.441, 1.183, 23.507], [6.65, 8.248, 16.24], [6.798, 5.424, 15.664], [3.439, 10.249, 21.98], [6.944, 10.248, 21.978], [3.052, 10.479, 19.858], [5.192, 3.585, 21.501], [3.331, 4.699, 19.823], [6.944, 8.875, 23.448], [10.442, 8.874, 23.459], [8.703, 8.837, 21.497], [1.9, 5.616, 17.529], [3.44, 6.436, 23.508], [3.024, 7.536, 19.478], [5.192, 0.86, 21.692], [10.439, 4.994, 21.984], [8.691, 6.112, 21.688], [6.943, 1.183, 23.506], [0.669, 7.022, 14.839], [8.761, 3.609, 19.332], [5.191, 7.582, 23.08], [1.545, 6.03, 19.365], [1.684, 8.836, 21.497], [8.694, 3.587, 21.5], [10.432, 4.883, 19.859], [7.027, 4.825, 19.914], [4.432, 2.166, 19.276], [1.691, 0.863, 21.691], [3.438, 4.996, 21.986], [5.19, 6.11, 21.694], [1.677, 9.127, 19.232], [7.141, 10.195, 19.887], [6.943, 3.624, 23.454], [1.032, 9.404, 17.362], [8.694, 0.863, 21.688], [2.789, 3.976, 15.546], [8.409, 1.463, 15.9], [1.691, 3.585, 21.504], [3.438, 8.875, 23.448], [6.942, 6.434, 23.507], [8.694, 2.33, 23.082], [6.942, 4.996, 21.983], [3.768, 5.304, 16.724], [5.193, 8.835, 21.497], [5.197, 6.109, 18.249], [7.022, 2.442, 18.857], [5.681, 0.658, 18.839], [6.652, 3.097, 14.612], [10.477, 10.154, 19.844], [8.444, 4.109, 17.409], [8.693, 7.582, 23.079], [5.226, 3.766, 17.236], [10.437, 3.622, 23.458], [7.265, 6.689, 17.125], [10.431, 8.449, 15.834], [1.688, 7.583, 23.081], [10.724, 7.595, 19.354], [10.438, 6.431, 23.509], [10.442, 10.244, 21.982], [10.442, 1.179, 23.509], [1.689, 6.111, 21.693], [5.136, 7.767, 19.455], [9.19, 7.075, 16.859], [10.227, 2.327, 18.994], [6.979, 2.83, 16.631], [3.442, 3.625, 23.459], [1.691, 2.329, 23.086], [6.374, 5.157, 12.977], [10.302, 1.036, 17.192], [6.101, 0.917, 16.921], [5.496, 2.587, 12.48], [10.407, 5.026, 15.918], [2.158, 2.23, 19.549], [4.989, 9.304, 18.409], [6.264, 10.279, 14.151], [10.998, 2.581, 15.388], [5.264, 8.028, 12.931], [2.837, 7.605, 13.874], [7.829, 7.577, 12.964], [8.767, 4.605, 14.136], [8.716, 9.766, 17.539], [9.264, 2.257, 13.664], [3.986, 6.697, 15.583], [5.763, 6.312, 10.971]]}, "notes_on_the_results": {"known_limit": "Where our DFT code holds a lanthanide's 4f shell in the core, it uses pslibrary's PAW files with an added f projector. That projector was set by agreement with VASP, so a repeat in VASP isn't wholly independent. "}, "run_times": ["melt and quench of 2 cells with the learned potential PET-MAD, 64 runs (161 atoms): 1,930 to 5,712 s each on 4 vCPUs (AMD EPYC, Intel Xeon).", "r²SCAN relaxation in our DFT code, 128 runs (161 atoms): 146 to 1,354 s each on 16 vCPUs (AMD EPYC, Intel Xeon).", "HSE06 single point in our DFT code, 4 runs (161 atoms): 535 to 1,103 s each on 16 vCPUs (AMD EPYC, Intel Xeon)."]}